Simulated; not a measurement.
{"formula": "La4ScIn3", "space_group": "I4/mmm", "property": "plasma frequency and Fermi velocity", "method": {"name": "r²SCAN", "program": "The DFT code and BoltzTraP2 26.3.1", "known_error": "In our tests on 28 metals, its plasma frequencies missed the measured ones by 13% in the median and were mostly too high, most of all in the magnets Fe and FeSn, at 1.7 and 2.6 times the measured."}, "notes": ["BoltzTraP2 interpolated the bands from 760 irreducible k-points. The sums over the Fermi surface are at 300 K, without spin–orbit coupling. The plasma frequency is Drude's, unscreened. All electrons are taken to have one mean free path λ, which isn't calculated. Correlations that make electrons heavier are left out.", "These are the figures of the magnetic order that is given, and can change much with that order.", "The remaining notes are on the crystal's structure and ground state.", "r²SCAN can give a metal moments that are too large, or that the real one lacks, and can choose the wrong order."], "structure": {"cell": {"a": 5.028, "c": 19.251}, "sites": [["La", "8g", 0, 0.5, 0.1279], ["Sc", "2a", 0, 0, 0], ["In", "2b", 0, 0, 0.5], ["In", "4e", 0, 0, 0.2506]], "relaxed_in": "r²SCAN", "starting_structure": "a calculated one from the Alexandria database"}, "values": {"plasma_frequency_eV": 2.46, "rms_fermi_velocity_1e5_m_per_s": 2.93, "resistivity_times_mean_free_path_1e-16_ohm_m2": 26.6, "lowest_plasma_frequency_eV": 1.23, "highest_plasma_frequency_eV": 2.89, "resistivity_times_mean_free_path_along_best_axis_1e-16_ohm_m2": 20.0, "resistivity_times_mean_free_path_along_worst_axis_1e-16_ohm_m2": 77.2}, "ground_state": {"method": "r²SCAN", "program": "dft", "energy_above_hull_meV_per_atom": 95, "magnetic_order": "antiferromagnetic"}, "notes_on_the_results": {"notes": ["The plasma frequency is 2.89 eV in the ab plane and 1.23 along c, with a root mean square of 2.46. On their own k-mesh, these sums have 0.82 states per eV and atom at the Fermi level.", "The resistivity times λ is 20.0 × 10⁻¹⁶ Ω m² in the ab plane and 77.2 along c, with a harmonic mean of 26.6."]}, "run_times": {"this_property": ["r²SCAN single point with band energies, 10 runs (16 atoms, 196 k-points, spin-polarised): from 32 s (bands at 63 k-points) to 2.2 min (bands at 380 k-points) on 16 vCPUs, summing to 11 min.", "BoltzTraP2, band interpolation and Boltzmann transport, 5 runs (16 atoms): from 7 s (24 bands, 30 irreducible k-points) to 15 s (28 bands, 760 irreducible k-points) on 4 vCPUs (Intel Xeon), summing to 45 s.", "Together these used 3.1 vCPU-hours."]}}